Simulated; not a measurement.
{"formula": "MgPd12Ag3", "space_group": "P4/mmm", "property": "optical response and colour of a metal", "method": {"name": "r²SCAN", "program": "dft", "known_error": "In our tests on 21 metals, its reflectance near 633 nm missed the measured one by 4 percentage points in the median, but by 19 to 28 in copper, TiN and AuAl₂, and in an earlier test by 38 in VN."}, "notes": ["The spectrum is that of independent particles, without local fields or spin–orbit coupling. The free electrons' damping isn't calculated, but taken as 0.1 eV. The transitions between bands are smeared by 0.1 eV, and their lifetimes, which would smooth peaks and dips, are left out.", "A reflectance is a flat surface's at normal incidence, and the colour is that of its mirror reflection in daylight. They and ε are means over polarisations. The film is free-standing and has that mean ε, and the sunlight is AM1.5G. The sphere is far smaller than the wavelength, and a value for a range is a mean over photon energy.", "The lowest plasmon is taken as the first energy at which ε₁ rises through zero with an ε₂ under 2, or under 5 if that zero is sharp. The strongest peak of energy loss can lie far higher."], "values": {"unscreened_plasma_energy_of_free_electrons_eV": 5.67, "least_unscreened_plasma_energy_over_polarisations_eV": 5.6, "polarisation_of_plasmon_and_onset": "none, as they are those of the mean ε", "lowest_plasmon_eV": 7.23, "interband_onset_eV": null, "reflectance_percent": {"450 nm": 60, "550 nm": 63, "633 nm": 65, "650 nm": 66}, "permittivity_at_633_nm": {"ε1": -10, "ε2": 17}, "interband_ε2": {"0.5 eV": 69, "0.75 eV": 33, "1 eV": 33, "1.25 eV": 25, "1.5 eV": 20, "2 eV": 16, "3 eV": 9.8, "5 eV": 4.7}, "plasmonic_quality_−ε1/ε2_at_633_nm": 0.61, "colour_CIELAB": {"L*": 83, "a*": 1, "b*": 3, "C*": 3}, "sunlight_absorbed_by_an_opaque_piece_percent": 30, "daylight_through_a_10_nm_film_percent": 26, "width_of_hyperbolic_range_eV": 0.0, "absorption_of_a_small_sphere_in_water_um2_per_um3": {"400 to 700 nm": 19, "700 to 1350 nm": 4.2}, "mean_interband_ε2_from_800_to_2500_nm": 32}, "structure": {"cell": {"a": 3.954, "c": 15.72}, "sites": [["Mg", "1a", 0, 0, 0], ["Pd", "1c", 0.5, 0.5, 0], ["Pd", "1d", 0.5, 0.5, 0.5], ["Pd", "2h", 0.5, 0.5, 0.2486], ["Pd", "4i", 0, 0.5, 0.1227], ["Pd", "4i", 0, 0.5, 0.3745], ["Ag", "1b", 0, 0, 0.5], ["Ag", "2g", 0, 0, 0.2488]], "relaxed_in": "r²SCAN", "starting_structure": "a calculated one from the Alexandria database"}, "ground_state": {"method": "r²SCAN", "program": "dft", "energy_above_hull_meV_per_atom": 19, "magnetic_order": "none"}, "notes_on_the_results": {"notes": ["The free electrons' plasma energy is 5.67 eV (5.7 across c and 5.6 along c). With the transitions between bands, the lowest plasmon lies at 7.23 eV, where the mean ε₁ rises through zero and ε₂, with the free electrons' part, is 2.0. By axis, the lowest plasmons are: 7.20 eV across c and 7.33 eV along c.", "The mean ε₂ of the transitions between bands is already over 1 at 0.3 eV, the lowest energy that is looked at, so no onset is given. A clear window, in which it stays under 1 just above the plasmon, is looked for only where the plasmon lies under 5 eV.", "The absorption of a small sphere of it in water has no strong, clear peak between 0.5 and 5 eV, but rises to 108 μm² per μm³ by 5 eV. The sphere's plasmon needs ε₁ near −3.5 and a small ε₂.", "From 7.20 eV to 7.32 eV, ε₁ is negative for one polarisation and positive for another. But to count as hyperbolic it has to be larger in size than ε₂ in both, and no such range is 0.05 eV wide. Within that stretch it comes nearest at 7.25 eV, where ε is 0.07 + 2.0i across c and −0.07 + 2.0i along c."]}, "run_times": {"this_property": ["r²SCAN single point with independent-particle optics (16 atoms, 256 k-points, 128-point k-mesh for the optics, 280 bands, k·p interpolation between the k-points): 7.8 min on 4 vCPUs (Intel Xeon)."]}}